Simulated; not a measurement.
{"formula": "Tl2B4O7", "space_group": "P-1", "property": "band gap", "method": {"name": "HSE06, without phonons or spin–orbit coupling, but for the values that name the coupling", "program": "dft", "known_error": "In our tests on 56 compounds of Tl, Pb or Bi, HSE06 without spin–orbit coupling missed the measured gap by 0.5 eV on average, and was usually too wide."}, "notes": ["HSE06's band edges were sought on its k-mesh, at points where the ground state's bands lie at or near their edges, and where its own levels pointed to a narrower gap. So a place that symmetry doesn't fix is usually taken from those bands, and is only rough.", "The change that spin–orbit coupling makes to the gap is from HSE06 made self-consistent with it.", "HSE06's band edges weren't searched for again with the coupling, so its gap with that may really be narrower.", "In our tests on 16 gaps under 4 eV, HSE06 with the coupling was 0.2 eV narrower than measured on average, and it can be 1 eV narrower in an ionic crystal.", "Coordinates of k are in the reciprocal axes of the conventional cell."], "caution": "The crystal's structure or ground state is in some doubt; see the notes after the results.", "structure": {"cell": {"a": 6.763, "b": 13.257, "c": 13.408, "alpha": 119.16, "beta": 91.88, "gamma": 91.36}, "sites": [["Tl", "2i", 0.0246, 0.103, 0.4476], ["Tl", "2i", 0.1176, 0.041, 0.9112], ["Tl", "2i", 0.219, 0.4793, 0.0594], ["Tl", "2i", 0.3066, 0.5578, 0.4332], ["Tl", "2i", 0.398, 0.8325, 0.3872], ["Tl", "2i", 0.4489, 0.2311, 0.1339], ["B", "2i", 0.0428, 0.71, 0.7851], ["B", "2i", 0.0853, 0.3134, 0.3989], ["B", "2i", 0.0866, 0.3324, 0.7334], ["B", "2i", 0.0959, 0.7587, 0.1674], ["B", "2i", 0.1665, 0.4187, 0.6109], ["B", "2i", 0.1704, 0.7079, 0.9647], ["B", "2i", 0.2131, 0.1571, 0.7301], ["B", "2i", 0.2476, 0.7919, 0.6849], ["B", "2i", 0.2624, 0.5237, 0.8111], ["B", "2i", 0.3573, 0.867, 0.1295], ["B", "2i", 0.4002, 0.1818, 0.3563], ["B", "2i", 0.404, 0.9877, 0.7176], ["O", "2i", 0.0171, 0.6938, 0.8773], ["O", "2i", 0.05, 0.346, 0.6312], ["O", "2i", 0.0708, 0.1583, 0.8004], ["O", "2i", 0.0836, 0.678, 0.0448], ["O", "2i", 0.0926, 0.3424, 0.3066], ["O", "2i", 0.0941, 0.7004, 0.2348], ["O", "2i", 0.1151, 0.718, 0.5876], ["O", "2i", 0.1688, 0.4436, 0.8302], ["O", "2i", 0.1672, 0.4137, 0.5069], ["O", "2i", 0.1964, 0.7806, 0.7859], ["O", "2i", 0.2085, 0.2131, 0.373], ["O", "2i", 0.236, 0.2439, 0.7036], ["O", "2i", 0.2365, 0.9135, 0.7131], ["O", "2i", 0.2697, 0.8238, 0.0215], ["O", "2i", 0.2831, 0.8305, 0.2007], ["O", "2i", 0.2858, 0.5042, 0.7003], ["O", "2i", 0.3325, 0.6267, 0.9008], ["O", "2i", 0.3386, 0.068, 0.6785], ["O", "2i", 0.4395, 0.0799, 0.354], ["O", "2i", 0.4546, 0.7534, 0.6584], ["O", "2i", 0.4847, 0.0554, 0.8388]], "relaxed_in": "r²SCAN", "starting_structure": "a measured one from the Crystallography Open Database"}, "values": {"band_gap_eV": 4.2, "gap_type": "indirect", "valence_top_at": "zone-boundary point k = (0, 0.5, 0)", "conduction_bottom_at": "near k = (−0.22, 0.11, 0.33)", "least_direct_gap_eV": 4.28, "least_direct_gap_at": "zone-boundary point k = (0, 0.5, 0)", "band_gap_with_spin_orbit_eV": 4.02, "least_direct_gap_with_spin_orbit_eV": 4.09}, "ground_state": {"method": "r²SCAN", "program": "dft", "energy_above_hull_meV_per_atom": 0, "band_gap_eV": 3.6, "band_gap_with_spin_orbit_eV": 3.41, "magnetic_order": "none"}, "notes_on_the_results": {"notes": ["At their nearest, the two edges' k-points lie 0.29 Å⁻¹ apart.", "The remaining notes are on the crystal's structure and ground state.", "The ground state's band edges weren't searched for again with spin–orbit coupling, so its gap with that may be too wide."]}, "run_times": {"this_property": ["HSE06 single point with band energies, 2 runs (78 atoms, 8 k-points): 78 s (bands at 1 k-point) and 2.2 min (bands at 6 k-points) on 32 vCPUs (Intel Xeon).", "HSE06+SOC single point with band energies (78 atoms, 8 k-points, bands at 1 k-point): 12 min on 32 vCPUs (Intel Xeon).", "Together these used 8.5 vCPU-hours."]}}